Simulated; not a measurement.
{"formula": "Ca3Ga2", "space_group": "P4/mbm", "property": "electric field gradients and quadrupole couplings", "method": {"name": "r²SCAN", "program": "dft", "known_error": "In our tests on 74 crystals, 83 quadrupole couplings of various elements lay typically 10% from the measured ones, and within 25% four times in five, though small ones can be far off."}, "notes": ["The gradients are for atoms at rest. Vzz is the tensor's principal value of largest size. A coupling is the size of eQVzz/h, for the isotope's tabulated quadrupole moment Q (Stone, IAEA, INDC(NDS)-0833, 2021). A site's number counts its element's sites in the structure's order."], "caution": "Some of these results are doubtful; see the notes after them.", "values": {"sites": {"Ca1": {"Vzz_1e21_V_per_m2": 3.36, "asymmetry": 0.0, "isotope": "43Ca", "quadrupole_coupling_size_MHz": 3.32, "highest_NQR_line_MHz": 0.711}, "Ca2": {"Vzz_1e21_V_per_m2": 1.77, "asymmetry": 0.37, "isotope": "43Ca", "quadrupole_coupling_size_MHz": 1.74, "highest_NQR_line_MHz": 0.368}, "Ga": {"Vzz_1e21_V_per_m2": 7.69, "asymmetry": 0.31, "Vzz_axis": "along c", "isotope": "69Ga", "quadrupole_coupling_size_MHz": 31.8, "highest_NQR_line_MHz": 16.2}}}, "structure": {"cell": {"a": 8.27, "c": 4.103}, "sites": [["Ca", "2a", 0, 0, 0], ["Ca", "4h", 0.1742, 0.6742, 0.5], ["Ga", "4g", 0.3846, 0.8846, 0]], "relaxed_in": "r²SCAN", "starting_structure": "a calculated one from the Open Quantum Materials Database"}, "ground_state": {"method": "r²SCAN", "program": "dft", "energy_above_hull_meV_per_atom": 49, "magnetic_order": "none"}, "notes_on_the_results": {"notes": ["By Löwdin's projections, Ga's p orbital along the axis of Vzz holds 0.78 electrons, and the two across it 0.93 each on average. These counts move charge from anions to cations, so they compare only between sites with like neighbours, and to about 0.03 electron. In our tests an imbalance of under 0.2 electron followed the gradient poorly.", "At Ca1 and Ca2, a coarser mesh of k-points may change the gradient by up to a quarter, or by 0.04 × 10²¹ V/m² where it is small.", "The remaining notes are on the crystal's structure and ground state.", "Another structure of this formula, one built by analogy with a form of Eu₃Ga₂, in space group C2/c, lies 40 meV per atom below the crystal."]}, "run_times": {"this_property": ["r²SCAN single point with electric field gradients (10 atoms, 1,372 k-points): 15 s on 16 vCPUs (AMD EPYC).", "r²SCAN single point with electric field gradients (10 atoms, 640 k-points): 35 s on 4 vCPUs (Intel Xeon).", "r²SCAN single point (10 atoms, 300 k-points): 34 s on 4 vCPUs (Intel Xeon).", "Together these used 8.6 vCPU-minutes."]}}